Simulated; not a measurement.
{"formula": "Sr2SnSe3F2", "space_group": "Pnma", "property": "core-level shift in X-ray photoemission", "of": {"line": "Sr 3d", "reference": "strontium, in space group 225"}, "method": {"name": "r²SCAN without spin–orbit coupling, with a core electron taken out of one atom in a supercell of 128 atoms, and the valence electrons relaxed (ΔSCF). Our own script subtracts the reference crystal's result", "program": "VASP 6.6.1, with our DFT code and pydefect 0.10.1 for a charged supercell's images", "known_error": "Our only tests on halides were five lines of Cl, Br and I, whose shifts lay from 0.3 eV below rough measured ones to 1.7 above them, and in oxides with a gap most shifts were about 1 eV too high."}, "notes": ["The hole leaves the supercell charged. The screening part includes a correction of +0.27 eV for its periodic images, with the electrons' permittivity of 4.5 to 5.2 that our DFT code gives in r²SCAN.", "Counted from the valence band's top, as the known error's measurements of such crystals are too, a shift tells as much of that top as of the atom's charge. Counted from the Fermi level, as most spectra are, the line would lie higher by up to that top's real distance from the conduction band. The top is r²SCAN's, whose error differs between kinds of state, so a small shift between two crystals with unlike tops may be the functional's.", "A positive shift is a higher binding energy than the reference's. The initial-state part is from the level's depth in the ground state, and the screening part is positive where the hole is screened less well than in the reference. Satellites, vibrations and surfaces are left out.", "The level's depth is from the crystal's own cell, and the screening part from two runs of the supercell with the same settings, with the hole and without. There the hole's atom is a species of its own, and the others may have softer PAW files.", "The reference was calculated at its measured structure.", "The remaining notes are on the crystal's structure and ground state.", "The gap in r²SCAN is typically 20 to 30% too narrow, by our tests.", "With spin–orbit coupling a gap in r²SCAN is usually too narrow, so it needn't be nearer the real one than the gap without."], "caution": "The crystal's structure or ground state is in some doubt; see the notes after the results.", "values": {"binding_energy_from_the_valence_band_top_eV": 132.73, "binding_energy_shift_eV": -1.47, "initial_state_part_eV": -3.06, "screening_part_eV": 1.58, "counted_from": "the valence band's top", "reference_counted_from": "the Fermi level"}, "structure": {"cell": {"a": 6.154, "b": 19.469, "c": 6.141}, "sites": [["Sr", "8d", 0.2458, 0.0688, 0.0042], ["Sn", "4c", 0.3517, 0.25, 0.4205], ["Se", "4c", 0.263, 0.25, 0.009], ["Se", "8d", 0.2418, 0.1301, 0.5122], ["F", "8d", 0.0013, 0.0007, 0.7465]], "relaxed_in": "r²SCAN", "starting_structure": "a measured one from the Crystallography Open Database"}, "ground_state": {"method": "r²SCAN", "program": "our DFT code", "energy_above_hull_meV_per_atom": 0, "magnetic_order": "none"}, "notes_on_the_results": {"notes": ["The remaining notes are on the crystal's structure and ground state.", "The ground state's band edges weren't searched for again with spin–orbit coupling, so its gap with that may be too wide."]}, "run_times": {"this_property": ["Our DFT code, r²SCAN DFPT permittivity and Born charges with their ground state (32 atoms, 32 k-points, further k-points of its own for the field's response): 1.9 min on 16 vCPUs (AMD EPYC).", "pydefect, image-charge correction: 2 s on 4 vCPUs (AMD EPYC).", "Its runs, timed or not, include those on its reference."]}}